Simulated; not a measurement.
{"compound": "Pd(C11H11N2)(acac)", "formula": "C16H18N2O2Pd", "g_per_mol": 376.8, "ligands_with_charges_guessed_from_their_bond_lengths": {"C11H11N2": "Cc1cc(C)c(-c2ccccn2)[n-]1, bound by 2 N", "acac": "CC(=O)C=C(C)[O-], bound by 2 O"}, "crystal": "The start is a measured structure (at 298 K, Pucci et al., 2009, doi:10.1039/b818603k; COD 7104236). As it's used here, it's in P2_1/c and is made of molecules, with 8 C16H18N2O2Pd in a primitive cell.", "method": "Plane-wave PAW DFT in VASP 6.6.1, at 520 eV, without spin–orbit coupling. rev-vdW-DF2 relaxed the crystal, with its cell and in its starting symmetry unless a mode at Γ proved clearly unstable, and the free molecule. r²SCAN-D4, r²SCAN+rVV10 and, in all but the dearest crystals, PBE0-D4 are single points on those structures. The compound is taken to stay this crystal and to evaporate whole: melting, other crystal forms, the loss of a ligand and decomposition weren't calculated, so a value doesn't show that it can be sublimed. Each molecule is in a cube that keeps it over 9 Å from its images, with a dipole correction. The crystal's k-mesh is 2×1×1 for its energies, in a primitive cell of 12.6×14.3×17.0 Å, and repeats over at least 10.5 Å for its relaxation. PBE0's exact exchange is cut off at 7 Å in both phases. No larger or smaller molecule was tried in the vapour. Its vibrations weren't calculated, so it has no vapour pressure, and the crystal's stability is untested.", "known_errors": ["In a check against measurements, rev-vdW-DF2 met our marks for enthalpies and temperatures, but missed our mark for changes between like compounds. They're mostly halides, carbonyls, cyclopentadienyls and β-diketonates, with no amide or alkoxide. Some vibrations, single points and gases' shapes were redone after its first scores.", "On 69 measured crystals the enthalpy's mean error was 13% in rev-vdW-DF2, 13% in r²SCAN-D4, 19% in r²SCAN+rVV10 and 11% in PBE0-D4, with biases of +8%, +3%, +17% and +3%. Part of that is the measurements', as two of one compound differ by 13% on average, in the 39 that have several. In rev-vdW-DF2 the change between 92 like pairs was off by 14 kJ/mol (81% of its mean size), with the right sign in 40 of the 53 changes of 10 kJ/mol or more.", "On 29, the kelvins at which a measured pressure is reached were off by 8%, 12%, 8% and 12%, in that order of methods, and the pressures by a mean 1.0, 1.6, 1.0 and 1.7 powers of ten. For the 16 metal-organics, hypothetical packings included, log10 of the calculated pressure over the measured one averaged +1.2, +1.9, +0.1 and +2.4, and 9 M(acac)3's entropies of sublimation were 12 to 20% too high, which r²SCAN+rVV10's high enthalpies offset.", "Hypothetical packings were off by 24% in 25 enthalpies and 15% in 6 temperatures, in rev-vdW-DF2. The worst temperature, ZrBr4's, was off by -44%.", "A second DFT program, our DFT code, repeated 44 early crystals' static energies on the same structures. It differed by a mean 1.5% in r²SCAN+rVV10, but was always lower in rev-vdW-DF2: by 4 to 7% for compounds with carbon, and by up to 18% for halides.", "In small crystals, 680 eV (six tested) or finer grids (five) moved the static energies by 0.6% at most. Another 3 Å on the least vacuum and the mesh's least repeat (eleven) moved them by up to 0.3%, or 2% in SbI3. A larger cell for the vibrations moved six crystals' entropies by up to 1.6%, and their lowest optical modes by up to 7%, but in 39 whose first cell had forces of over 0.04 eV/Å it moved the entropy by up to 6%, and in 17 of those a low mode by 10 to 58%. ", "For a random 30 early molecules of over 35 atoms, a longer search of the gas's shapes, from another seed, gained at most 0.6 kJ/mol (0.3% of the static energy). "], "spin": {"net_unpaired_electrons": "0", "about": "The lowest that was found in r²SCAN, for the molecule in its starting shape. It's held in both phases, with the crystal's molecules parallel.", "others_in_kJ_per_mol_above_it": {"2": 228}}, "sublimation": [{"change": "Pd(C11H11N2)(acac), crystal → Pd(C11H11N2)(acac), gas", "static_energy_kJ_per_mol": {"rev-vdW-DF2": 146.6, "r²SCAN-D4": 143.1, "r²SCAN+rVV10": 156.2, "PBE0-D4": 140.8, "range": "15.4 kJ/mol, 10% of their mean size"}, "enthalpy_at_298_K_kJ_per_mol_guessed_as_2RT_less": {"rev-vdW-DF2": 141.6, "r²SCAN-D4": 138.1, "r²SCAN+rVV10": 151.3, "PBE0-D4": 135.9, "range": "15.4 kJ/mol, 11% of their mean size"}}], "parts_of_the_first_static_energy_kJ_per_mol": {"parting_the_rigid_molecules_in_rev-vdW-DF2": 150.0, "their_relaxing_in_the_gas_in_rev-vdW-DF2": -3.4, "the_D4_term_of_r²SCAN-D4": 86.5, "the_D4_term_of_PBE0-D4": 148.0}, "in_rev-vdW-DF2": {"mean_bonds_Å": {"measured": {"Pd–O": 1.998, "Pd–N": 2.0}, "relaxed_crystal": {"Pd–O": 2.002, "Pd–N": 2.005}, "gas": {"Pd–O": 2.006, "Pd–N": 2.0}}, "crystal": {"density_g_per_cm3": 1.688, "short_contacts_between_molecules_Å": {"C···H": 2.6, "H···H": 2.05, "N···H": 2.62, "Pd···Pd": 3.46}, "space_group": "P2_1/c", "hall_symbol": "-P 2ybc", "cell_Å_and_degrees": [17.03, 12.624, 14.273, 90.0, 104.933, 90.0], "fractional_sites": "Pd 0.4659 0.8937 0.3764; Pd 0.0032 0.5826 0.0974; O 0.5702 0.9728 0.4245; O 0.4236 0.9956 0.2671; O 0.1121 0.5101 0.1318; O 0.9574 0.4895 0.1828; N 0.5005 0.7901 0.4863; N 0.3713 0.7940 0.3420; N 0.0404 0.6869 0.0114; N 0.9025 0.6699 0.0565; C 0.5400 0.6386 0.6315; C 0.5923 0.7242 0.6302; C 0.4681 0.6300 0.5593; C 0.5441 0.1044 0.2994; C 0.2647 0.6858 0.2850; C 0.5699 0.7985 0.5566; C 0.4481 0.7066 0.4849; C 0.3782 0.7079 0.4048; C 0.5917 0.0545 0.3826; C 0.4645 0.0761 0.2495; C 0.3116 0.6390 0.3707; C 0.3027 0.7811 0.2694; C 0.6747 0.0960 0.4321; C 0.4200 0.1431 0.1650; C 0.2924 0.5399 0.4179; C 0.2751 0.8584 0.1887; C 0.0830 0.8411 0.8956; C 0.1379 0.7600 0.9355; C 0.0071 0.8440 0.9144; C 0.0768 0.3818 0.2384; C 0.7868 0.7643 0.0277; C 0.1137 0.6841 0.9925; C 0.9854 0.7654 0.9735; C 0.9104 0.7569 0.9998; C 0.1289 0.4290 0.1887; C 0.9967 0.4127 0.2337; C 0.8388 0.8180 0.9813; C 0.8276 0.6733 0.0736; C 0.2128 0.3845 0.1998; C 0.9489 0.3552 0.2932; C 0.8207 0.9179 0.9239; C 0.7974 0.5936 0.1332; H 0.5556 0.5789 0.6889; H 0.6490 0.7339 0.6860; H 0.4265 0.5644 0.5591; H 0.5700 0.1739 0.2731; H 0.2081 0.6550 0.2384; H 0.6070 0.8678 0.5514; H 0.7198 0.0325 0.4354; H 0.6760 0.1179 0.5074; H 0.6911 0.1646 0.3939; H 0.3548 0.1456 0.1619; H 0.4263 0.1080 0.0964; H 0.4447 0.2240 0.1694; H 0.3394 0.4783 0.4235; H 0.2342 0.5056 0.3771; H 0.2870 0.5558 0.4920; H 0.2656 0.9375 0.2165; H 0.2178 0.8315 0.1391; H 0.3208 0.8682 0.1469; H 0.0995 0.9015 0.8491; H 0.1977 0.7551 0.9211; H 0.9635 0.9057 0.8829; H 0.1007 0.3146 0.2853; H 0.7255 0.7880 0.0285; H 0.1525 0.6180 0.0253; H 0.2585 0.4479 0.2215; H 0.2178 0.3529 0.1294; H 0.2255 0.3208 0.2541; H 0.8838 0.3572 0.2559; H 0.9576 0.3950 0.3641; H 0.9693 0.2727 0.3075; H 0.8255 0.9076 0.8488; H 0.8623 0.9832 0.9562; H 0.7586 0.9448 0.9199; H 0.7992 0.5124 0.1056; H 0.7345 0.6119 0.1343; H 0.8355 0.5926 0.2084"}, "gas": {"Pd(C11H11N2)(acac)": {"search": "The learned potential OrbMol-v2 relaxed 16 shaken starts, with any groups turned, and no other isomer tried. DFT relaxed the shape that it has in the crystal's start, and the potential's lowest. They ended within 0.3 kJ/mol.", "ligand_atoms_at_bonding_distance": "Pd has 2 N and 2 O", "dipole_D": 3.06, "structure_Å": "Pd 0.407 0.192 -0.270; O 1.673 1.750 -0.147; O 1.262 -0.507 -1.939; N -0.548 0.776 1.397; N -0.957 -1.256 -0.170; C -1.987 1.420 3.673; C -0.914 2.225 3.261; C -2.328 0.299 2.938; C 2.932 1.211 -2.113; C -2.408 -2.967 -0.236; C -0.222 1.864 2.115; C -1.597 -0.036 1.775; C -1.819 -1.143 0.919; C 2.620 1.986 -0.986; C 2.266 0.045 -2.524; C -2.742 -2.213 0.897; C -1.307 -2.359 -0.877; C 3.432 3.217 -0.675; C 2.723 -0.678 -3.766; C -3.849 -2.503 1.862; C -0.621 -2.822 -2.117; H -2.554 1.675 4.570; H -0.618 3.115 3.815; H -3.157 -0.337 3.243; H 3.767 1.545 -2.727; H -2.906 -3.873 -0.578; H 0.623 2.440 1.734; H 3.878 3.119 0.327; H 2.769 4.096 -0.650; H 4.228 3.386 -1.409; H 2.997 -1.712 -3.506; H 3.578 -0.185 -4.243; H 1.890 -0.736 -4.483; H -4.387 -3.413 1.561; H -4.587 -1.684 1.908; H -3.476 -2.663 2.888; H -0.660 -2.061 -2.912; H -1.105 -3.738 -2.484; H 0.444 -3.035 -1.938"}}}, "run_times": ["r²SCAN single point on a molecule, to choose its spin, in VASP, 2 runs (39 atoms): 84 to 191 s each on 16 vCPUs (AMD EPYC).", "rev-vdW-DF2 relaxation of a crystal and its cell in VASP (312 atoms): 4,097 s on 32 vCPUs (AMD EPYC).", "single points on a crystal, up to r²SCAN+rVV10, in VASP (312 atoms): 1,786 s on 32 vCPUs (AMD EPYC).", "single points on a crystal, up to PBE0, in VASP (312 atoms): 6,801 s on 32 vCPUs (AMD EPYC).", "rev-vdW-DF2 single point on a molecule in its crystal's shape, in VASP, 2 runs (39 atoms): 212 to 611 s each on 16 vCPUs (AMD EPYC, Intel Xeon).", "a search of a molecule's shapes, with the learned potential OrbMol-v2 (39 atoms): 41 s on 8 vCPUs (Intel Xeon).", "rev-vdW-DF2 relaxation of a molecule in VASP, 2 runs (39 atoms): 840 to 2,476 s each on 16 vCPUs (AMD EPYC, Intel Xeon).", "single points on a molecule, up to r²SCAN+rVV10, in VASP (39 atoms): 859 s on 16 vCPUs (Intel Xeon).", "single points on a molecule, up to PBE0, in VASP (39 atoms): 1,312 s on 16 vCPUs (Intel Xeon)."]}